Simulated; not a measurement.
{"formula": "LiZn(CO3)(OH)", "space_group": "Pmn2_1", "property": "point defect", "of": {"defect": "Li vacancy"}, "method": {"name": "r²SCAN supercell at one k-point, searched from several starting structures in PBEsol, corrected for its size, and set against HSE06's band edges", "program": "VASP 6.6.1, with our DFT code for the band edges and the permittivity, and pydefect 0.10.1 for the correction", "known_error": "This sort of defect wasn't checked systematically, but donors' levels deeper than 0.1 eV were 0.4 eV from measured ones on average, and anion vacancies' 0.6 eV, and localised holes were up to 0.8 eV too deep; formation energies were 0.5 eV off for Schottky and Frenkel pairs, nearly all in halides, and a like calculation of neutral oxygen vacancies was 0.8 eV off."}, "notes": ["Charges from +3 to −1 were calculated, in a supercell of 96 atoms whose images lie 10.6 Å apart. There, at one mean-value k-point, away from Γ, VASP relaxed 15 defect structures with PBEsol, and then, with r²SCAN, the best at each charge that the defect held. A relaxation stops, often at its first step in the second functional, once it is predicted to gain under 4 meV more in the first or 8 meV in the second, and that gain is counted. One that runs out of steps may have up to 50 meV left. The size correction (after Kumagai and Oba) uses a static permittivity of 4.6 to 7.7 by axis.", "The remaining notes are on the crystal's structure and ground state.", "The gap in r²SCAN is typically 20 to 30% too narrow, by our tests."], "caution": "Some of these results are doubtful; see the notes after them.", "structure": {"cell": {"a": 3.305, "b": 5.292, "c": 9.531}, "sites": [["Li", "2a", 0, 0.1668, 0], ["Zn", "2a", 0, 0.4295, 0.338], ["H", "2a", 0, 0.6283, 0.029], ["C", "2a", 0, 0.9413, 0.2715], ["O", "2a", 0, 0.1485, 0.1996], ["O", "2a", 0, 0.5258, 0.9436], ["O", "2a", 0, 0.728, 0.2079], ["O", "2a", 0, 0.9549, 0.4061]], "relaxed_in": "r²SCAN", "starting_structure": "a calculated one from the Open Quantum Materials Database"}, "values": {"host_band_gap_eV": 5.92, "stable_charges": [0, -1], "further_charges_may_be_stable": true, "transition_levels": [{"charges": "0/-1", "above_valence_band_eV": 1.91, "below_conduction_band_eV": 4.01, "kind": "hole localised at the defect"}], "formation_energy_with_fermi_level_at_valence_band_top_eV": {"+1": 2.2, "0": 1.66, "-1": 3.57}, "formation_energy_with_fermi_level_in_mid_gap_eV": 0.6, "growth_for_these_energies": {"favours_the_defect": "most", "chemical_potentials_from_elements_at_0_K_eV": {"Li": -3.28}, "in_equilibrium_with": ["O₂ gas at 1000 K and 1 bar", "solid ZnCO₃ from the Materials Project", "solid H₂O from the Materials Project"]}, "opposite_growth": {"chemical_potentials_from_elements_at_0_K_eV": {"Li": -2.86}, "in_equilibrium_with": ["H₂ gas at 1000 K and 1 bar", "solid Li₂CO₃ from the Materials Project", "solid ZnO from the Materials Project"], "adds_to_formation_energy_eV": 0.42}, "unpaired_electrons": {"0": 1, "-1": 0}, "capture_of_a_carrier": {"charge_before": 0, "captures": "electron", "zero_phonon_line_eV": 4.01, "relaxation_energy_eV": 1.33, "mean_phonon_energy_meV": 102, "huang_rhys_factor": 13.1, "classical_barrier_to_nonradiative_capture_eV": 1.35, "emission_peak_if_radiative_eV": 2.68, "emission_width_at_300_K_eV": 0.89}}, "ground_state": {"method": "r²SCAN", "program": "our DFT code", "energy_above_hull_meV_per_atom": 0, "magnetic_order": "none"}, "notes_on_the_results": {"notes": ["Aligned by the mean electrostatic potential, HSE06's valence-band top lies 0.94 eV below r²SCAN's, and its conduction-band bottom 0.46 eV above r²SCAN's, whose gap is 4.52 eV with the supercell's settings. Unless it is said below, a deep level stays put while those edges move, so its depth changes by that edge's shift.", "At the level (0/−1) the hole is localised on a pair of O that were 2.23 Å apart. Its energy is taken from the orbital that it empties, in the distorted cell with that orbital filled, since r²SCAN would spread it out, and moves with the valence-band top from r²SCAN to HSE06. It isn't known whether the defect can turn positive, since no starting structure put a second hole into the first one's distortion.", "At a charge of −1, its 4 nearest O (at first 1.90 to 1.99 Å away) move by up to 0.3 Å outwards. At a charge of 0 the defect has the localised hole. It is shared by two O, which close from 2.23 to 2.10 Å and hold 47% and 40% of its orbital.", "At a charge of +1 it or the atoms near it can rearrange, but the best such structure that was found misses being stable by 0.54 eV where it comes nearest: one O atom nearby moves 1.4 Å towards the site, and then has 1 C at 1.37 Å and 1 O at 1.48 Å, while one other O atom moves 0.7 Å towards the site.", "At a charge of 0 the defect can capture an electron from the conduction-band bottom, which frees 4.01 eV. The atoms then move, by 2.8 amu^½ Å in mass-weighted distance, and give 1.33 eV to phonons, so the emission peaks at 2.68 eV. Of that relaxation, 0.45 eV is the correction for the cell's size, mostly for the ions' polarisation beyond it. The motion and its forces are only those within the cell. By the forces that set off that motion, the phonons' mean energy is 102 meV, and so the Huang–Rhys factor is 13. That makes the band 0.87 eV wide at half its height in the cold, and 0.89 eV at 300 K. The two states' parabolas cross 1.3 eV up, which is the classical barrier to capture without light. Any error in HSE06's gap passes into these energies. Stiff modes rule the phonons' mean energy, so the Huang–Rhys factor is a lower bound. The electron is taken from its band's edge, though by this method it first traps itself in this crystal, by 0.53 eV, which would lower the zero-phonon line by as much. In our tests in GaN, this method's emission peaks were 0.15 to 0.9 eV too low.", "By this method a hole also traps itself in the perfect crystal, by 0.85 eV, so no more than the rest of its depth binds it to the defect.", "H₂ and O₂ are taken as no richer than at 1000 K and 1 bar, and all else is at 0 K. With the Fermi level less than 2.36 eV below the conduction-band bottom its energy is below zero, so it would form until it had pushed the Fermi level back.", "Only the nearest neighbours are listed, so longer bonds may be left out. HSE06 often makes so wide a gap too narrow, by a few tenths of an eV or, in the widest, by over 2 eV, so levels may lie further from one edge or both than is given, and one just inside the true gap may be missed. The edges' error also passes into the formation energies of charged states, and of those with a shallow or localised carrier."]}, "run_times": {"this_property": ["Our DFT code, r²SCAN single point (16 atoms, 60 k-points): 9 s on 4 vCPUs (Intel Xeon).", "Our DFT code, HSE06 single point with band energies (16 atoms, 30 k-points, bands at 3 k-points): 36 s on 16 vCPUs (AMD EPYC).", "Our DFT code, r²SCAN single point with band energies (16 atoms, 150 k-points, bands at 4 k-points): 14 s on 4 vCPUs (Intel Xeon).", "Our DFT code, r²SCAN DFPT Γ-point phonons, permittivity and Born charges with their ground state (16 atoms, 60 k-points, further k-points of its own for the field's response): 35 s on 16 vCPUs (AMD EPYC).", "pydefect, finite-size charge corrections, 24 runs: 2 to 4 s each on 4 vCPUs, summing to 63 s.", "Its runs, timed or not, include those on the perfect crystal, and any on an element, but not those behind its hull of competing phases."]}}